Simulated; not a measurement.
{"material": "amorphous SiO₂/largely crystalline HfO₂ with an oxide layer of 75% Ce and 25% Sc", "family": "dipole layers between amorphous silica and largely crystalline hafnia", "design": {"dopant": "Ce", "codopant": "Sc", "share": 25}, "added_cations_1e14_per_cm2": {"Ce": 5.44, "Sc": 1.81}, "method": "Learned potentials made this structure. NEP89 quenched the two films, and PET-MAD relaxed them, and then, with every mass set to 25 u, melted the middle of the stack at 5000 K, held it at 3200 K for 4.5 ps, cooled it to 1400 K in 9 ps and then to 100 K, and relaxed it. r²SCAN at 500 eV (PAW, Γ point, dipole correction) then relaxed it for up to 12 steps, towards 0.12 eV/Å. Atoms tagged 0 stayed where the potentials put them, and those tagged 2 moved as one body. The undoped stacks' and crystalline oxides' values were calculated beforehand in the DFT code, with the same PAW files. A threshold shift is the vacuum step of a blank, which is the same stack with a layer of HfO₂, less this stack's.", "check_against_measurements": "This method missed its check: for six elements, differences between mean shifts were 0.32 V off, where 0.25 was allowed and predicting no change gives 0.44. That supports a large change's direction, and not its size. The other quantities are unchecked. No measured shift was compared for Ce. Measured with Sc alone, in other stacks: −0.05 V for a whole film of its oxide, with fixed charge taken out (Adachi et al., ECS Transactions 11(4), 157, 2007).", "limits": "There is no silicon channel, gate metal or fixed charge, and the layer was put at the interface by hand. The potentials have no explicit long-range electrostatics. PET-MAD's energies favour large dipoles more than r²SCAN's do, so it probably exaggerates differences between layers. The slab's free faces can set its gap. The melt's height is fixed by an assumed volume for each oxide, which the added thickness mostly repeats.", "note": "This is one small glass. Its step scatters from glass to glass by 0.6 to 1.2 V, depending on the layer, so only the mean of many is a prediction. A state's shares are as the DFT code divides it among the atoms, and another division would give other shares.", "zero_of_the_shifts": "The blank only adds HfO₂ to HfO₂, which should shift nothing, yet its vacuum step lies 0.26 ± 0.05 V from that of the stack with no layer, for an unknown cause. So the zero of these shifts is unsure by about that much, and those from the blank were mostly more negative than the measured ones.", "threshold_shift_of_all_cells_V": {"mean": -0.376, "standard_error": 0.057, "cells": 125, "mean_from_the_stack_with_no_layer": -0.111}, "r2SCAN": {"vacuum_step_hafnia_less_silica_eV": -0.639, "slab_gap_eV": 1.275, "highest_filled_state_shares": {"O": 0.95, "Si": 0.0, "Hf": 0.04, "Ce": 0.0, "Sc": 0.0}, "lowest_empty_state_shares": {"O": 0.04, "Si": 0.0, "Hf": 0.0, "Ce": 0.96, "Sc": 0.0}, "threshold_shift_V": -0.783, "largest_force_left_eV_per_angstrom": 0.38, "dopants": {"Ce": {"effective_coordination_number": 5.5, "oxygen_bond_angstrom": 2.251, "share_of_its_oxygens_on_Si": 0.38, "share_of_its_oxygens_on_Hf": 0.72}, "Sc": {"effective_coordination_number": 6.12, "oxygen_bond_angstrom": 2.117, "share_of_its_oxygens_on_Si": 0.0, "share_of_its_oxygens_on_Hf": 0.92}}, "Si_O_Si_bridges": 42, "oxygens_on_one_Si": 12, "O_O_bonds": 0}, "structure_from_the_learned_potentials": {"cell_angstrom": [10.5, 10.5, 29.0], "elements": "O O Si O O O O O O Si Si O Si Si Si O O O Si O O O Si O O O Si Si O O Si O O O Si O Si O O Si O O O O O Si O Si O Si Si O O Si Si Si O O O O O Si O O O O Si Si O O O O Hf Hf O Hf O O Hf O Hf O O Hf Hf O Hf O Hf O O O O O O Hf O O O O O Hf O Hf O O Hf Hf O O Hf O O O O O O O O O Hf O O O O Hf O O Hf Hf Hf O O Hf O Hf Hf O O O O O Hf O Ce O Sc O O O O O O Ce O O Ce O Ce Sc O O O Ce Ce O O", "tags": "10000100011111010100010000011110100100011101110110011100100100010010101011121212111122212122221111112211112121212221212212112212111122222222112211111111111111111111111", "positions_angstrom": [[5.132, 4.586, 10.154], [2.27, 1.735, 8.366], [4.449, 5.534, 6.168], [8.019, 7.15, 5.175], [8.524, 3.012, 6.4], [1.034, 7.336, 10.638], [5.318, 6.712, 5.427], [0.569, 9.319, 8.616], [6.514, 10.289, 7.666], [2.939, 0.79, 9.516], [6.707, 4.289, 14.994], [5.783, 8.549, 9.632], [0.668, 0.887, 11.632], [0.714, 8.257, 11.958], [6.81, 8.898, 8.483], [0.069, 9.807, 11.588], [5.598, 1.404, 5.803], [8.337, 9.026, 9.111], [6.651, 0.181, 6.068], [6.735, 7.722, 7.373], [9.37, 0.597, 7.819], [4.953, 9.844, 11.651], [8.494, 4.187, 7.512], [1.124, 5.967, 8.291], [9.398, 8.479, 6.866], [2.342, 7.92, 7.144], [1.857, 1.486, 6.778], [9.756, 3.413, 10.162], [4.38, 1.332, 10.0], [3.568, 4.91, 12.505], [7.523, 1.94, 11.489], [7.057, 4.287, 8.213], [3.279, 5.99, 15.003], [2.818, 5.676, 6.074], [5.484, 4.293, 8.558], [2.456, 3.595, 14.594], [4.62, 2.615, 6.3], [8.17, 0.663, 5.631], [8.886, 5.684, 7.096], [5.487, 8.325, 11.205], [1.551, 0.431, 18.048], [6.807, 8.15, 12.092], [1.88, 10.378, 6.546], [4.53, 7.02, 11.279], [10.468, 2.03, 10.658], [1.189, 5.877, 9.918], [4.791, 5.529, 7.763], [2.596, 5.022, 13.831], [6.355, 5.077, 16.358], [1.972, 9.331, 7.779], [1.638, 6.504, 6.824], [8.236, 3.251, 10.836], [5.95, 1.916, 12.174], [4.035, 5.473, 11.049], [9.27, 1.555, 6.496], [6.573, 7.714, 5.753], [2.692, 5.377, 10.165], [0.367, 1.914, 6.219], [4.869, 4.063, 5.568], [6.993, 0.784, 10.413], [4.868, 2.918, 7.902], [9.285, 6.987, 6.214], [3.149, 9.836, 8.771], [8.472, 1.264, 12.586], [9.59, 3.572, 8.54], [6.321, 9.27, 5.281], [5.45, 0.769, 11.041], [9.541, 9.507, 8.122], [2.102, 0.706, 10.894], [3.066, 2.214, 5.981], [0.1, 4.781, 10.532], [0.346, 6.641, 5.823], [4.9, 4.328, 19.762], [6.566, 1.725, 18.464], [4.964, 3.016, 18.114], [3.206, 0.752, 22.287], [3.213, 3.24, 20.009], [8.456, 9.844, 21.809], [5.126, 9.44, 19.683], [6.704, 7.439, 23.822], [10.37, 1.775, 18.216], [10.202, 5.676, 20.157], [10.217, 0.487, 20.085], [9.319, 2.07, 14.4], [10.205, 6.0, 22.299], [3.202, 4.626, 23.772], [8.459, 3.335, 23.395], [3.127, 8.55, 19.756], [4.957, 8.587, 23.393], [5.04, 8.047, 18.143], [1.457, 7.116, 22.006], [4.954, 1.87, 22.002], [4.956, 7.118, 22.004], [3.204, 9.876, 23.755], [9.148, 10.491, 17.76], [8.669, 9.503, 19.501], [4.884, 0.421, 18.465], [0.78, 9.531, 15.415], [2.608, 7.982, 16.784], [6.481, 0.95, 16.531], [10.204, 7.438, 23.821], [3.206, 5.999, 22.299], [8.574, 8.05, 17.739], [1.502, 4.367, 19.674], [10.479, 8.421, 19.44], [8.438, 2.564, 18.232], [6.705, 6.002, 22.296], [9.418, 9.146, 16.134], [10.21, 2.185, 23.815], [1.213, 5.884, 13.697], [8.456, 8.59, 23.394], [6.655, 3.188, 19.967], [8.461, 4.594, 21.816], [1.46, 1.87, 21.997], [1.451, 9.842, 21.808], [10.482, 1.866, 16.032], [6.708, 9.882, 23.765], [3.211, 5.789, 20.212], [4.961, 9.843, 21.809], [10.21, 4.628, 23.773], [1.5, 9.804, 19.722], [3.206, 2.182, 23.822], [6.612, 5.707, 20.05], [1.522, 5.824, 18.192], [4.951, 4.592, 21.816], [4.955, 3.335, 23.397], [3.697, 0.35, 14.279], [6.706, 4.629, 23.767], [1.729, 7.641, 15.078], [3.206, 7.059, 18.424], [8.503, 4.142, 19.706], [6.944, 0.425, 20.006], [8.454, 7.119, 22.004], [10.208, 0.751, 22.289], [6.706, 2.188, 23.818], [1.456, 8.586, 23.393], [6.706, 0.753, 22.29], [3.208, 7.436, 23.825], [10.205, 9.88, 23.764], [8.457, 1.87, 22.002], [3.619, 1.914, 16.33], [3.062, 0.563, 20.247], [1.458, 3.334, 23.395], [1.456, 4.59, 21.814], [6.75, 6.728, 18.076], [10.472, 7.11, 15.962], [3.229, 1.728, 18.569], [7.596, 2.896, 15.041], [1.83, 8.402, 13.089], [8.579, 5.41, 18.148], [8.352, 8.044, 14.718], [1.595, 3.038, 18.041], [6.942, 8.435, 19.736], [3.884, 4.174, 16.357], [9.8, 3.905, 13.809], [0.638, 1.338, 13.193], [8.378, 9.261, 12.978], [10.3, 3.158, 19.802], [9.416, 5.889, 14.081], [10.171, 6.68, 18.338], [8.68, 0.039, 14.794], [5.24, 3.573, 14.687], [9.817, 7.606, 12.537], [1.95, 1.038, 15.207], [5.469, 1.305, 14.912], [7.364, 5.28, 13.916], [4.517, 5.521, 18.076]]}, "structure_after_r2SCAN": {"cell_angstrom": [10.5, 10.5, 29.0], "elements": "O O Si O O O O O O Si Si O Si Si Si O O O Si O O O Si O O O Si Si O O Si O O O Si O Si O O Si O O O O O Si O Si O Si Si O O Si Si Si O O O O O Si O O O O Si Si O O O O Hf Hf O Hf O O Hf O Hf O O Hf Hf O Hf O Hf O O O O O O Hf O O O O O Hf O Hf O O Hf Hf O O Hf O O O O O O O O O Hf O O O O Hf O O Hf Hf Hf O O Hf O Hf Hf O O O O O Hf O Ce O Sc O O O O O O Ce O O Ce O Ce Sc O O O Ce Ce O O", "tags": "10000100011111010100010000011110100100011101110110011100100100010010101011121212111122212122221111112211112121212221212212112212111122222222112211111111111111111111111", "positions_angstrom": [[5.212, 4.585, 10.132], [2.27, 1.735, 8.366], [4.449, 5.534, 6.168], [8.019, 7.15, 5.175], [8.524, 3.012, 6.4], [1.05, 7.318, 10.568], [5.318, 6.712, 5.427], [0.569, 9.319, 8.616], [6.514, 10.289, 7.666], [3.012, 0.803, 9.481], [7.119, 4.368, 14.588], [5.806, 8.489, 9.624], [0.735, 0.859, 11.507], [0.845, 8.255, 11.886], [6.81, 8.898, 8.483], [0.165, 9.783, 11.513], [5.598, 1.404, 5.803], [8.338, 9.024, 9.107], [6.651, 0.181, 6.068], [6.735, 7.722, 7.373], [9.37, 0.597, 7.819], [5.013, 9.833, 11.586], [8.494, 4.187, 7.512], [1.124, 5.967, 8.291], [9.398, 8.479, 6.866], [2.342, 7.92, 7.144], [1.857, 1.486, 6.778], [9.806, 3.386, 10.14], [4.462, 1.33, 9.961], [3.775, 4.733, 12.38], [7.612, 1.892, 11.486], [7.057, 4.287, 8.213], [3.526, 5.832, 14.823], [2.818, 5.676, 6.074], [5.484, 4.293, 8.558], [2.661, 3.459, 14.411], [4.62, 2.615, 6.3], [8.17, 0.663, 5.631], [8.886, 5.684, 7.096], [5.542, 8.309, 11.207], [2.28, 0.298, 17.712], [6.858, 8.135, 12.106], [1.88, 10.378, 6.546], [4.573, 7.01, 11.304], [10.499, 1.96, 10.537], [1.244, 5.848, 9.903], [4.791, 5.529, 7.763], [2.792, 4.895, 13.661], [7.647, 5.315, 15.776], [1.972, 9.331, 7.779], [1.638, 6.504, 6.824], [8.32, 3.218, 10.866], [6.038, 1.9, 12.16], [4.125, 5.466, 10.992], [9.27, 1.555, 6.496], [6.573, 7.714, 5.753], [2.764, 5.399, 10.135], [0.367, 1.914, 6.219], [4.869, 4.063, 5.568], [7.058, 0.777, 10.383], [4.868, 2.918, 7.902], [9.285, 6.987, 6.214], [3.149, 9.836, 8.771], [8.55, 1.172, 12.569], [9.59, 3.572, 8.54], [6.321, 9.27, 5.281], [5.519, 0.762, 11.018], [9.541, 9.507, 8.122], [2.206, 0.725, 10.868], [3.066, 2.214, 5.981], [0.197, 4.718, 10.522], [0.346, 6.641, 5.823], [5.722, 4.118, 19.31], [7.376, 1.512, 18.036], [5.78, 2.774, 17.648], [4.034, 0.542, 21.889], [4.006, 3.046, 19.524], [9.284, 9.634, 21.41], [5.843, 9.283, 19.294], [7.532, 7.229, 23.423], [11.073, 1.584, 17.94], [11.086, 5.51, 19.766], [11.013, 0.294, 19.729], [9.661, 1.992, 14.306], [11.033, 5.79, 21.9], [4.029, 4.416, 23.374], [9.287, 3.125, 22.996], [3.9, 8.326, 19.396], [5.785, 8.377, 22.994], [5.786, 7.897, 17.723], [2.285, 6.906, 21.608], [5.782, 1.661, 21.603], [5.784, 6.908, 21.605], [4.031, 9.666, 23.357], [9.721, 10.378, 17.523], [9.366, 9.287, 19.252], [5.7, 0.201, 17.958], [1.344, 9.42, 15.271], [3.144, 7.88, 16.542], [7.335, 0.81, 16.04], [11.032, 7.228, 23.423], [4.034, 5.789, 21.9], [9.327, 7.902, 17.581], [2.265, 4.192, 19.333], [11.283, 8.248, 19.088], [9.199, 2.47, 17.825], [7.533, 5.792, 21.897], [9.986, 9.036, 15.956], [11.037, 1.976, 23.416], [1.485, 5.836, 13.465], [9.284, 8.38, 22.995], [7.432, 2.961, 19.561], [9.289, 4.384, 21.417], [2.288, 1.66, 21.598], [2.279, 9.632, 21.41], [11.003, 1.702, 15.799], [7.536, 9.672, 23.366], [4.024, 5.591, 19.781], [5.789, 9.633, 21.411], [11.038, 4.418, 23.374], [2.279, 9.589, 19.338], [4.034, 1.972, 23.423], [7.432, 5.474, 19.626], [2.379, 5.539, 17.722], [5.779, 4.382, 21.417], [5.783, 3.125, 22.998], [4.164, 0.333, 14.007], [7.534, 4.419, 23.368], [2.194, 7.538, 14.834], [4.029, 6.897, 18.022], [9.243, 3.982, 19.31], [7.704, 0.24, 19.63], [9.282, 6.909, 21.606], [11.036, 0.541, 21.89], [7.534, 1.979, 23.419], [2.284, 8.376, 22.994], [7.534, 0.543, 21.891], [4.036, 7.226, 23.426], [11.033, 9.67, 23.365], [9.285, 1.66, 21.603], [4.067, 1.798, 16.032], [3.963, 0.297, 19.828], [2.286, 3.125, 22.996], [2.284, 4.381, 21.415], [7.531, 6.582, 17.674], [10.982, 7.027, 15.75], [4.05, 1.475, 18.182], [7.835, 2.876, 14.6], [2.078, 8.411, 12.886], [9.421, 5.271, 17.802], [8.607, 7.999, 14.786], [2.321, 2.908, 17.628], [7.625, 8.242, 19.427], [3.87, 4.025, 16.258], [10.196, 3.859, 13.966], [0.793, 1.373, 13.036], [8.492, 9.184, 12.989], [11.066, 2.982, 19.459], [9.634, 5.818, 14.098], [10.98, 6.532, 17.979], [9.41, -0.127, 14.526], [5.584, 3.823, 14.739], [10.011, 7.618, 12.595], [2.387, 0.886, 14.853], [5.884, 1.459, 14.815], [7.699, 5.145, 13.284], [5.315, 5.306, 17.568]]}, "run_times": ["melt and quench of 2 cells with the learned potential PET-MAD, 64 runs (167 atoms): 2,553 to 7,236 s each on 4 vCPUs (AMD EPYC, Intel Xeon).", "r²SCAN relaxation, 128 runs (167 atoms): 514 to 8,829 s each on 16 vCPUs (AMD EPYC, Intel Xeon).", "HSE06 single point, 4 runs (167 atoms): 463 to 1,348 s each on 16 vCPUs (AMD EPYC, Intel Xeon)."]}